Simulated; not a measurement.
{"formula": "LiVSeS", "space_group": "P-3m1", "property": "effective masses", "method": {"name": "r²SCAN without spin–orbit coupling or phonons, as the bare bands' conductivity masses, averaged over each edge's carriers at 300 K", "program": "The DFT code and BoltzTraP2 26.3.1", "known_error": "We have no test on magnets or on bands as narrow as its holes', whose masses depend strongly on the functional, and whose real carriers often hop as small polarons."}, "notes": ["A carrier's mass is the harmonic mean over directions.", "The distance to the next band is the least at one k-point, among the states within 0.1 eV of the edge.", "The masses are averaged over magnetic domains.", "The moments are held in their order, which a real crystal may have lost at 300 K. Another order, even of nearly the same energy, can halve or double a heavy mass.", "Values are capped at 50 mₑ. A heavier mass is only rough, and the interpolation's noise can make it far too light.", "The magnetic cell is 4 times as large as the crystal's primitive cell. That folds the bands, so the next band can be the same one, brought from another wavevector.", "The remaining notes are on the crystal's structure and ground state.", "r²SCAN can choose the wrong magnetic order, or give one to a crystal that really has none."], "caution": "Some of these results are doubtful; see the notes after them.", "structure": {"cell": {"a": 3.41, "c": 13.004}, "sites": [["Li", "1a", 0, 0, 0], ["Li", "1b", 0, 0, 0.5], ["V", "2c", 0, 0, 0.2383], ["Se", "2d", "1/3", "2/3", 0.3613], ["S", "2d", "1/3", "2/3", 0.1283]], "relaxed_in": "r²SCAN", "starting_structure": "a calculated one from the Open Quantum Materials Database"}, "values": {"electron_mass_mₑ": 2.4, "electron_masses_by_direction_mₑ": {"in the ab plane": 1.6, "along c": "over 50"}, "electron_density_of_states_mass_mₑ": 3.2, "effective_density_of_conduction_states_at_300_K_per_cm3": 1.4e+20, "distance_to_the_next_conduction_band_of_its_spin_eV": 0.01, "hole_mass_mₑ": 3.3, "hole_masses_by_direction_mₑ": {"in the ab plane": 2.3, "along c": 44}, "hole_density_of_states_mass_mₑ": 6.5, "effective_density_of_valence_states_at_300_K_per_cm3": 4.2e+20, "distance_to_the_next_valence_band_of_its_spin_eV": 0.0}, "ground_state": {"method": "r²SCAN", "program": "dft", "energy_above_hull_meV_per_atom": 57, "magnetic_order": "antiferromagnetic"}, "notes_on_the_results": {"notes": ["Electrons: 1.62 mₑ in the ab plane and 52 along c, with a harmonic mean of 2.40. Their density-of-states mass, with all bands and valleys, is 3.16 mₑ. At the edge's own wavevector, the next band of its spin lies 0.05 eV higher. Among the states within 0.1 eV of the edge, that vertical distance falls to about 0.01 eV.", "The gap of these bands, 0.41 eV, is well under HSE06's, 1.39, but HSE06 can overstate the gaps of such compounds, so either may be the nearer.", "The real crystal may be a metal, without these band edges.", "The remaining notes are on the crystal's structure and ground state.", "A non-collinear magnetic order, of which none was calculated, is likely to be lower.", "In its magnetic order, a distortion shifts atoms by up to 0.01 Å, which is averaged out in the structure that is given.", "Without a U, the gap in r²SCAN of a compound with moments on an open d shell can be several times too narrow."]}, "run_times": {"this_property": ["r²SCAN single point with band energies, 6 runs (32 atoms, 144 k-points, spin-polarised): from 53 s (bands at 2 k-points) to 5.2 min (bands at 320 k-points) on 16 vCPUs (Intel Xeon), summing to 20 min.", "BoltzTraP2, band interpolation and Boltzmann transport (32 atoms, 16 bands, 473 irreducible k-points): 7 s on 4 vCPUs (AMD EPYC).", "Together these used 5.3 vCPU-hours."]}}